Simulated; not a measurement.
{"formula": "Ca2MnGeO6", "space_group": "P2_1/c", "property": "band gap", "method": {"name": "HSE06, without phonons or spin–orbit coupling", "program": "dft", "known_error": "In our tests on 44 magnetic insulators of 3d metals, HSE06 missed the measured gap, mostly an edge of absorption, by 0.7 eV on average, and was usually too wide."}, "notes": ["The least direct gap is taken within one spin.", "HSE06's band edges were sought on its k-mesh, at points where the ground state's bands lie at or near their edges, and where its own levels pointed to a narrower gap. So a place that symmetry doesn't fix is usually taken from those bands, and is only rough.", "Excitations within a partly filled d shell can absorb light far below this gap.", "Coordinates of k are in the reciprocal axes of the conventional cell.", "The remaining notes are on the crystal's structure and ground state.", "r²SCAN+U can choose the wrong magnetic order, or give one to a crystal that really has none."], "structure": {"cell": {"a": 5.261, "b": 5.289, "c": 9.114, "beta": 125.23}, "sites": [["Ca", "4e", 0.2428, 0.0369, 0.75], ["Mn", "2a", 0, 0, 0], ["Ge", "2d", 0.5, 0, 0.5], ["O", "4e", 0.1775, 0.2125, 0.4638], ["O", "4e", 0.2518, 0.7146, 0.4635], ["O", "4e", 0.3209, 0.0124, 0.251]], "relaxed_in": "r²SCAN+U (U = 1.7 eV on Mn)", "starting_structure": "a calculated one from the Alexandria database"}, "values": {"band_gap_eV": 2.64, "gap_type": "between opposite spins", "valence_top_at": "near k = (0.25, 0.17, −0.25)", "conduction_bottom_at": "Γ", "least_direct_gap_eV": 2.71, "least_direct_gap_at": "zone-boundary point k = (0.5, 0.5, −0.5)", "sizes_of_the_largest_moments_within_atomic_spheres_μB": {"Mn": 2.62}}, "ground_state": {"method": "r²SCAN+U", "program": "dft", "energy_above_hull_meV_per_atom": 50, "band_gap_eV": 1.65, "magnetic_order": "ferromagnetic"}, "notes_on_the_results": {"notes": ["The valence top is in the minority spin, and the conduction bottom in the other."]}, "run_times": {"this_property": ["HSE06 single point with band energies, 2 runs (20 atoms, 36 k-points, spin-polarised): 50 s (bands at 1 k-point) and 51 s (bands at 7 k-points) on 16 vCPUs (AMD EPYC)."]}}